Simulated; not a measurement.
{"formula": "C22H22CoN8O6S2", "space_group": "P-1", "property": "electric field gradients and quadrupole couplings", "method": {"name": "r²SCAN+rVV10", "program": "dft", "known_error": "In our tests on 74 crystals, none a known magnet or with a U, 83 quadrupole couplings lay typically 10% from the measured ones, but small ones can be far off, and in four salts with nearly degenerate d orbitals Fe's Mössbauer splittings were mostly 1.6 to 3 times too large."}, "notes": ["The gradients are for atoms at rest. Vzz is the tensor's principal value of largest size. A coupling is the size of eQVzz/h, for the isotope's tabulated quadrupole moment Q (Stone, IAEA, INDC(NDS)-0833, 2021). A site's number counts its element's sites in the structure's order.", "The gradients are those of the magnetic state, whose order, uneven filling of the orbitals or slight distortion can give a site a gradient or an asymmetry that the structure's symmetry forbids. Where it makes a site's atoms differ, the largest is given. An NQR line leaves out the hyperfine field of that order, which would split it.", "Our tests had no ²H, and no ¹⁴N in a molecule. Where water or a CH₃, NH₃ or NH₄ group turns, a measured coupling is an average, and can be far smaller.", "The remaining notes are on the crystal's structure and ground state.", "Without a U, the gap in r²SCAN+rVV10 of a compound with moments on an open d shell can be several times too narrow.", "r²SCAN+rVV10 can choose the wrong magnetic order, or give one to a crystal that really has none."], "caution": "The crystal's structure or ground state is in some doubt; see the notes after the results.", "structure": {"cell": {"a": 7.833, "b": 9.587, "c": 9.88, "alpha": 59.88, "beta": 85.89, "gamma": 75.34}, "sites": [["Co", "1a", 0, 0, 0], ["C", "2i", 0.16, 0.174, 0.6856], ["C", "2i", 0.1366, 0.9377, 0.7236], ["C", "2i", 0.1793, 0.2522, 0.008], ["C", "2i", 0.1877, 0.0209, 0.5742], ["C", "2i", 0.2458, 0.609, 0.6227], ["C", "2i", 0.2577, 0.5947, 0.4909], ["C", "2i", 0.3297, 0.9994, 0.1583], ["C", "2i", 0.4116, 0.1007, 0.1746], ["C", "2i", 0.397, 0.5554, 0.7216], ["C", "2i", 0.4224, 0.5282, 0.4498], ["C", "2i", 0.4419, 0.5141, 0.3124], ["O", "2i", 0.1426, 0.4684, 0.2694], ["O", "2i", 0.171, 0.7528, 0.1407], ["O", "2i", 0.3253, 0.5669, 0.0463], ["N", "2i", 0.1189, 0.0347, 0.7917], ["N", "2i", 0.1842, 0.0953, 0.0538], ["N", "2i", 0.2026, 0.1704, 0.5527], ["N", "2i", 0.3144, 0.2599, 0.0785], ["H", "2i", 0.0825, 0.361, 0.9251], ["H", "2i", 0.1577, 0.2788, 0.7001], ["H", "2i", 0.1126, 0.8154, 0.7875], ["H", "2i", 0.1183, 0.6595, 0.6523], ["H", "2i", 0.1404, 0.6358, 0.4163], ["H", "2i", 0.2161, 0.2713, 0.448], ["H", "2i", 0.2135, 0.989, 0.4832], ["H", "2i", 0.3356, 0.3669, 0.0656], ["H", "2i", 0.3653, 0.8658, 0.2125], ["H", "2i", 0.3873, 0.5677, 0.8251], ["H", "2i", 0.4712, 0.9244, 0.7579], ["S", "2i", 0.2565, 0.5812, 0.1811]], "relaxed_in": "r²SCAN+rVV10", "starting_structure": "a measured one from the Crystallography Open Database"}, "values": {"sites": {"Co": {"Vzz_1e21_V_per_m2": 12.3, "asymmetry": 0.27, "Vzz_axis": "at 66° to its shortest bond (to N)", "isotope": "59Co", "quadrupole_coupling_size_MHz": 125, "highest_NQR_line_MHz": 26.7}, "C1": {"Vzz_1e21_V_per_m2": -1.9, "asymmetry": 0.12}, "C2": {"Vzz_1e21_V_per_m2": -1.98, "asymmetry": 0.14}, "C3": {"Vzz_1e21_V_per_m2": -1.86, "asymmetry": 0.12}, "C4": {"Vzz_1e21_V_per_m2": -2.33, "asymmetry": 0.52}, "C5": {"Vzz_1e21_V_per_m2": 3.13, "asymmetry": 0.15}, "C6": {"Vzz_1e21_V_per_m2": 3.22, "asymmetry": 0.3}, "C7": {"Vzz_1e21_V_per_m2": -2.09, "asymmetry": 0.08}, "C8": {"Vzz_1e21_V_per_m2": -2.35, "asymmetry": 0.43}, "C9": {"Vzz_1e21_V_per_m2": 3.5, "asymmetry": 0.19}, "C10": {"Vzz_1e21_V_per_m2": 2.5, "asymmetry": 0.3}, "C11": {"Vzz_1e21_V_per_m2": -2.07, "asymmetry": 0.35}, "O1": {"Vzz_1e21_V_per_m2": 12.1, "asymmetry": 0.19, "isotope": "17O", "quadrupole_coupling_size_MHz": 7.48, "highest_NQR_line_MHz": 2.23}, "O2": {"Vzz_1e21_V_per_m2": 13.3, "asymmetry": 0.17, "isotope": "17O", "quadrupole_coupling_size_MHz": 8.21, "highest_NQR_line_MHz": 2.45}, "O3": {"Vzz_1e21_V_per_m2": 12.0, "asymmetry": 0.11, "isotope": "17O", "quadrupole_coupling_size_MHz": 7.44, "highest_NQR_line_MHz": 2.23}, "N1": {"Vzz_1e21_V_per_m2": -5.8, "asymmetry": 0.31, "isotope": "14N", "quadrupole_coupling_size_MHz": 2.86, "highest_NQR_line_MHz": 2.37}, "N2": {"Vzz_1e21_V_per_m2": -5.57, "asymmetry": 0.35, "isotope": "14N", "quadrupole_coupling_size_MHz": 2.75, "highest_NQR_line_MHz": 2.31}, "N3": {"Vzz_1e21_V_per_m2": -3.71, "asymmetry": 0.56, "isotope": "14N", "quadrupole_coupling_size_MHz": 1.83, "highest_NQR_line_MHz": 1.63}, "N4": {"Vzz_1e21_V_per_m2": -3.52, "asymmetry": 0.58, "isotope": "14N", "quadrupole_coupling_size_MHz": 1.74, "highest_NQR_line_MHz": 1.56}, "H1": {"Vzz_1e21_V_per_m2": 2.82, "asymmetry": 0.11, "isotope": "2H", "quadrupole_coupling_size_MHz": 0.195, "highest_NQR_line_MHz": 0.151}, "H2": {"Vzz_1e21_V_per_m2": 2.89, "asymmetry": 0.1, "isotope": "2H", "quadrupole_coupling_size_MHz": 0.199, "highest_NQR_line_MHz": 0.154}, "H3": {"Vzz_1e21_V_per_m2": 2.99, "asymmetry": 0.09, "isotope": "2H", "quadrupole_coupling_size_MHz": 0.207, "highest_NQR_line_MHz": 0.16}, "H4": {"Vzz_1e21_V_per_m2": 2.87, "asymmetry": 0.07, "isotope": "2H", "quadrupole_coupling_size_MHz": 0.198, "highest_NQR_line_MHz": 0.152}, "H5": {"Vzz_1e21_V_per_m2": 2.87, "asymmetry": 0.08, "isotope": "2H", "quadrupole_coupling_size_MHz": 0.199, "highest_NQR_line_MHz": 0.153}, "H6": {"Vzz_1e21_V_per_m2": 2.95, "asymmetry": 0.15, "isotope": "2H", "quadrupole_coupling_size_MHz": 0.204, "highest_NQR_line_MHz": 0.161}, "H7": {"Vzz_1e21_V_per_m2": 2.94, "asymmetry": 0.1, "isotope": "2H", "quadrupole_coupling_size_MHz": 0.203, "highest_NQR_line_MHz": 0.157}, "H8": {"Vzz_1e21_V_per_m2": 2.92, "asymmetry": 0.15, "isotope": "2H", "quadrupole_coupling_size_MHz": 0.202, "highest_NQR_line_MHz": 0.159}, "H9": {"Vzz_1e21_V_per_m2": 3.01, "asymmetry": 0.08, "isotope": "2H", "quadrupole_coupling_size_MHz": 0.208, "highest_NQR_line_MHz": 0.16}, "H10": {"Vzz_1e21_V_per_m2": 2.75, "asymmetry": 0.04, "isotope": "2H", "quadrupole_coupling_size_MHz": 0.19, "highest_NQR_line_MHz": 0.145}, "H11": {"Vzz_1e21_V_per_m2": 2.98, "asymmetry": 0.1, "isotope": "2H", "quadrupole_coupling_size_MHz": 0.206, "highest_NQR_line_MHz": 0.159}, "S": {"Vzz_1e21_V_per_m2": 0.96, "asymmetry": 0.78, "isotope": "33S", "quadrupole_coupling_size_MHz": 1.61, "highest_NQR_line_MHz": 0.883}}}, "ground_state": {"method": "r²SCAN+rVV10", "program": "dft", "energy_above_hull_meV_per_atom": 222, "magnetic_order": "ferromagnetic", "kind_of_order_is_decided_in_this_method": false}, "notes_on_the_results": {"notes": ["By Löwdin's projections, Co's d orbitals hold 7.25 electrons, and dxy + dx²−y² − (dxz + dyz)/2 − dz² is +0.35, with z along the axis of Vzz. These counts move charge from anions to cations, so they compare only between sites with like neighbours, and to about 0.03 electron. A positive imbalance makes Vzz more positive, but uneven p orbitals, which aren't counted, often outweigh it.", "The remaining notes are on the crystal's structure and ground state.", "The magnetic order is undecided, since the lowest states are too close to rank with confidence. The spins lie 7.8 Å or more apart and hardly couple, so they would be paramagnetic at all but the lowest temperatures."]}, "run_times": {"this_property": ["r²SCAN+rVV10 single point with electric field gradients (61 atoms, 80 k-points, spin-polarised): 3.8 min on 16 vCPUs (AMD EPYC).", "r²SCAN+rVV10 single point (61 atoms, 80 k-points, spin-polarised): 3.7 min on 16 vCPUs (AMD EPYC).", "Together these used 2.0 vCPU-hours."]}}